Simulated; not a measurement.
{"formula": "ScAgIn", "space_group": "P6_3/mmc", "property": "magnetic moments under pressure", "method": {"name": "r²SCAN, from cells of slightly less and more volume with the shape and atoms relaxed, at 0 K", "program": "dft", "known_error": "In our tests of r²SCAN on three strongly magnetic metals, the net moment's fall with pressure was within 12% of the measured one in two of them, but three times too small in YFe₂, and in 29 crystals whose d ln m/d ln V was 1 or more, another meta-GGA found no magnetic order in half, and typically differed by a factor of two in the rest."}, "caution": "The crystal's structure or ground state is in some doubt; see the notes after the results.", "values": {"log_moment_slope_with_log_volume": 0.16, "hydrostatic_bulk_modulus_GPa": 79.2}, "structure": {"cell": {"a": 4.742, "c": 6.37}, "sites": [["Sc", "2a", 0, 0, 0], ["Ag", "2c", "1/3", "2/3", 0.25], ["In", "2d", "1/3", "2/3", 0.75]], "relaxed_in": "r²SCAN", "starting_structure": "a calculated one, made by putting other elements into a structure from the Materials Project or the Crystallography Open Database and relaxing it with the learned potential PET-OMat"}, "ground_state": {"method": "r²SCAN", "program": "dft", "energy_above_hull_meV_per_atom": 24, "magnetic_order": "ferromagnetic"}, "notes_on_the_results": {"notes": ["With 2% less and more volume (steps of 0.02 in ln V), and the shape and atoms relaxed, in the same magnetic order, the pressure changes by +1.66 and −1.51 GPa, which is a bulk modulus of 79.2 GPa. Each 1% of volume changes a by 0.24% and c by 0.52%.", "The integral of the spin density's size, which is 0.13 μB per atom, changes by −0.55% when squeezed and by +0.10% when stretched, so d ln m/d ln V is 0.16. The net moment changes by −0.001 and −0.001 μB per formula unit.", "The remaining notes are on the crystal's structure and ground state.", "Another structure of this formula, one from OQMD in space group P-62m, lies 15 meV per atom below the crystal.", "DFT often gives a metal weak moments that the real one lacks, so this one's may not be real."]}, "run_times": {"this_property": ["r²SCAN relaxation in a fixed cell, 5 runs (6 atoms, 968 k-points, spin-polarised, 1 step): 5 to 18 s each on 16 vCPUs, summing to 67 s."]}}